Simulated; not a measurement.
{"formula": "NbPt14Zn", "space_group": "P4/mmm", "property": "orbital make-up of the electronic states", "method": {"name": "r²SCAN, with Löwdin's projections of the states", "program": "our DFT code", "known_error": "In our tests on 61 crystals, our DFT code and VASP agreed within 0.05 eV on a centre and 1 point on a share nine times in ten, but another choice of orbitals often changes a share by 10 to 60% of itself, and typically moves a centre by 0.1 eV, or by 0.3 for an early metal's d and 0.7 for a metal's p."}, "notes": ["Our DFT code projects the states on free atoms' orbitals, made orthogonal by Löwdin's method, and our own script averages over energy, so counts and shares are approximate.", "A shell's centre is the mean energy of the middle 80% of its filled states, over all its element's atoms, and its marks are the means around their 10% and 90% points. Its count includes its share of the bonds, so a formally empty shell has one too.", "In our tests against measurement (in arXiv:1505.05245 and arXiv:2007.11150), r²SCAN put the d states of Zn and Cd 1.6 to 3.2 eV too high.", "Energies are from the Fermi level, and states are counted down to −12 eV, or −17 for Nb 4d and Zn 3d. A shell may have gaps between its marks, so its centre is a mean and needn't be a level. Weight in a distant band can pull a mark far out, and the centre too.", "Densities of states are of both spins, and are converged to about 5%, except beside narrow peaks and in dips. Those at the Fermi level are averaged over about 0.1 eV, so beside a steep edge they take in its tail.", "The rest of the states lies in shells that aren't named, such as most elements' outer s, or in no orbital, as between the atoms. Most metals' empty p shells aren't projected on, so their neighbours' counts and shares take in part of that weight.", "These states are calculated without spin–orbit coupling, which would split Pt 5d."], "structure": {"cell": {"a": 5.55, "c": 7.928}, "sites": [["Nb", "1a", 0, 0, 0], ["Pt", "1b", 0, 0, 0.5], ["Pt", "1d", 0.5, 0.5, 0.5], ["Pt", "2e", 0, 0.5, 0.5], ["Pt", "2f", 0, 0.5, 0], ["Pt", "8r", 0.25, 0.25, 0.2434], ["Zn", "1c", 0.5, 0.5, 0]], "relaxed_in": "r²SCAN", "starting_structure": "a calculated one from the Alexandria database"}, "values": {"filled_shells": {"Nb 4d": {"electrons_per_atom": 4.0, "centre_eV": -3.8, "lower_mark_eV": -6.6, "upper_mark_eV": -0.9}, "Pt 5d": {"electrons_per_atom": 9.0, "centre_eV": -3.43, "lower_mark_eV": -6.1, "upper_mark_eV": -0.8}, "Zn 3d": {"electrons_per_atom": 10.0, "centre_eV": -7.17, "lower_mark_eV": -7.5, "upper_mark_eV": -5.8}}, "states_at_the_fermi_level_per_eV_per_atom": 1.04, "mean_states_per_eV_per_atom_in_ranges_from_the_fermi_level": {"−1.5 to 0 eV": 1.09, "−0.3 to 0 eV": 1.24, "0 to 0.3 eV": 0.78, "0 to 1.5 eV": 0.51}, "shares_at_the_fermi_level_percent": {"Pt 5d": 89, "Nb 4d": 3, "the rest": 8}, "states_at_the_fermi_level_per_eV_per_atom_of_its_element": {"Nb 4d": 0.52, "Pt 5d": 1.06, "Zn 3d": 0.015}}, "ground_state": {"method": "r²SCAN", "program": "our DFT code", "energy_above_hull_meV_per_atom": 41, "magnetic_order": "none"}, "notes_on_the_results": {"notes": ["Within 1.5 eV of the Fermi level the density of states, per eV and atom and averaged over about 0.1 eV, is highest (1.30) at the lower end of that range. Within 1.5 eV of the Fermi level it is lowest (0.28) at +0.75 eV."]}, "run_times": {"this_property": ["Our DFT code, r²SCAN single point with density of states (16 atoms, 245 k-points, 1,296-point k-mesh for the density of states): 67 s on 16 vCPUs (Intel Xeon)."]}}